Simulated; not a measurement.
{"formula": "TlY(SeO4)2", "space_group": "C2/m", "property": "band gap", "method": {"name": "HSE06, without phonons or spin–orbit coupling, but for the values that name the coupling", "program": "dft", "known_error": "In our tests on crystals other than halides to which it gave 4 to 6 eV, HSE06 missed 14 measured band gaps by 0.4 eV on average, nearly always too narrow, and 28 edges of absorption by as much, either way."}, "notes": ["The change that spin–orbit coupling makes to the gap is from HSE06 made self-consistent with it.", "Coordinates of k are in the reciprocal axes of the conventional cell."], "structure": {"cell": {"a": 9.006, "b": 5.752, "c": 8.436, "beta": 93.39}, "sites": [["Tl", "2a", 0, 0, 0], ["Y", "2c", 0, 0, 0.5], ["Se", "4i", 0.3702, 0, 0.7185], ["O", "4i", 0.2402, 0, 0.5728], ["O", "4i", 0.3078, 0, 0.894], ["O", "8j", 0.0254, 0.2676, 0.307]], "relaxed_in": "r²SCAN", "starting_structure": "a calculated one from the Alexandria database"}, "values": {"band_gap_eV": 5.55, "gap_type": "indirect", "valence_top_at": "zone-boundary point k = (0.5, 0.5, −0.5)", "conduction_bottom_at": "zone-boundary point k = (1, 0, −0.5)", "least_direct_gap_eV": 5.75, "least_direct_gap_at": "zone-boundary point k = (1, 0, −0.5)", "band_gap_with_spin_orbit_eV": 5.49, "least_direct_gap_with_spin_orbit_eV": 5.69}, "ground_state": {"method": "r²SCAN", "program": "dft", "energy_above_hull_meV_per_atom": 0, "band_gap_eV": 4.56, "band_gap_with_spin_orbit_eV": 4.52, "magnetic_order": "none"}, "run_times": {"this_property": ["HSE06 single point with band energies, 2 runs (12 atoms, bands at 2 k-points): 10 s (18 k-points) and 14 s (24 k-points) on 16 vCPUs (Intel Xeon).", "HSE06+SOC single point with band energies (12 atoms, 18 k-points, bands at 2 k-points): 76 s on 16 vCPUs (Intel Xeon).", "Together these used 27 vCPU-minutes."]}}